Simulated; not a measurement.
{"formula": "CuInGa4Se8", "space_group": "P-42m", "property": "piezoelectric response", "method": {"name": "r²SCAN+rVV10, from the Berry phases and stresses of strained cells, the Born charges and the vibrations at Γ, at 0 K, with the response to a field in r²SCAN", "program": "dft", "known_error": "In our tests of r²SCAN on three crystals like wurtzite, d₃₃ was 2 to 20% from the measured one, and a soft crystal's coefficients, or those whose electrons' and atoms' parts largely cancel, can be much further off."}, "notes": ["The coefficients are the independent ones of one domain, in Voigt's notation, with x along a and y in the plane of a and b. e is for a held strain, and d for a free crystal. Both change sign in the inverted crystal.", "The remaining notes are on the crystal's structure and ground state.", "r²SCAN+rVV10 puts Cu's and Ag's filled d levels too high, so such a compound's gap is typically 0.6 to 1.1 eV too narrow, and can close."], "caution": "Some of these results are doubtful; see the notes after them.", "values": {"largest_longitudinal_e_C_per_m2": 0.13, "largest_longitudinal_d_pC_per_N": 1.9, "largest_shear_d_pC_per_N": 4.0, "size_of_hydrostatic_d_pC_per_N": 0.0, "largest_longitudinal_g_mV_m_per_N": 19.3, "largest_thickness_coupling_k2_percent": 0.2, "largest_shear_thickness_coupling_k2_percent": 0.5, "largest_clamped_film_e31f_C_per_m2": 0.12, "largest_harvesting_figure_GPa": 0.15, "e_C_per_m2": {"e14": -0.12, "e36": -0.08}, "d_pC_per_N": {"d14": -4.0, "d36": -1.8}, "elastic_constants_GPa": {"C11": 71.1, "C12": 47.2, "C13": 32.1, "C33": 64.7, "C44": 30.8, "C66": 46.8}}, "structure": {"cell": {"a": 5.459, "c": 11.344}, "sites": [["Cu", "1a", 0, 0, 0], ["In", "1b", 0.5, 0.5, 0.5], ["Ga", "4m", 0, 0.5, 0.2376], ["Se", "4n", 0.2212, 0.2212, 0.3729], ["Se", "4n", 0.2634, 0.2634, 0.8862]], "relaxed_in": "r²SCAN+rVV10", "starting_structure": "a calculated one, made by putting other elements into a structure from the Materials Project or the Crystallography Open Database and relaxing it with the learned potential PET-OMat"}, "ground_state": {"method": "r²SCAN+rVV10", "program": "dft", "energy_above_hull_meV_per_atom": 8, "magnetic_order": "none"}, "notes_on_the_results": {"notes": ["The longitudinal e is largest in size along (x, y, z) = (0.58, 0.58, 0.58), at −0.13 C/m². Of that, +0.63 comes from the electrons with the atoms held, and −0.76 from the atoms' shifts.", "A plate's most nearly longitudinal thickness vibration has a coupling k² of up to 0.2%, with the plate's normal along (x, y, z) = (0.54, 0.54, 0.64). Along it, the static permittivity with the cell held is 11.1, and the stiffness against stretching is 93 GPa. A shear thickness vibration's k² is up to 0.5%, with the normal along the lattice's [110]. Its motion is along (x, y, z) = (0.00, 0.00, 1.00), with an e of 0.12 C/m² in size and a stiffness at zero field of 30.8 GPa. The static permittivity along that normal is 11.4.", "In a film that its substrate holds in the plane, the transverse coefficient e₃₁,f, which is the charge on its faces for a stretch in the plane, is up to 0.12 C/m² in size, with the film's normal along a. With that normal, e₃₁,f is −0.12 C/m² for a stretch along (x, y, z) = (0.00, 0.71, 0.71), against +0.12 for one across that. Of the −0.12, +0.58 comes from the electrons with the atoms held, and −0.70 from the atoms' shifts. The harvesting figure e₃₁,f²/ε is up to 0.15 GPa, with the normal along a, where the film's relative permittivity is 11.4.", "In size, the largest longitudinal d is 1.9 pC/N, along (x, y, z) = (0.58, 0.58, 0.58). The largest voltage coefficient g of a plate with electrodes on its faces, which is d over the free crystal's permittivity, both along its normal, is 19.3 mV m/N, along (x, y, z) = (0.57, 0.57, 0.59). The largest shear coefficient of any cut is 4.0 pC/N in size, with the field along a, and the shear in the plane normal to the field. The crystal isn't polar, so an equal pressure on all sides gives no polarisation.", "The electrons' and the atoms' parts largely cancel, so e and the figures that follow from it are rough."]}, "run_times": {"this_property": ["r²SCAN+rVV10 finite-difference Γ-point phonons with their ground state (14 atoms, 64 k-points): 3.3 min on 16 vCPUs (Intel Xeon).", "r²SCAN DFPT permittivity and Born charges with their ground state (14 atoms, 64 k-points, 216-point k-mesh for the density and further k-points of its own for the field's response): 2.4 min on 16 vCPUs (AMD EPYC).", "r²SCAN+rVV10 single point with Berry-phase polarisation, 5 runs (14 atoms, 324 k-points): 11 to 55 s each on 16 vCPUs, summing to 2.4 min.", "Together these used 2.2 vCPU-hours."]}}